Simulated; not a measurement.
{"material": "amorphous In₇₈Ga₁₃Hf₉ oxide", "nominal_atomic_percent": {"Ga": 5.11, "Hf": 3.54, "In": 30.65, "O": 60.71}, "how_its_cells_were_made": "The learned potential PET-MAD-S 1.6 cooled 6 melts of about 100 atoms (starting temperature 3000 to 3400 K) at 66 to 680 K/ps, with its pressure corrected to DFT's, to 45% of their starting temperature, and then to 300 K in a few ps. VASP, in r²SCAN+rVV10 without spin, then relaxed each glass's atoms and volume at 0 K. Springs kept the hot anions from pairing. So fast a quench leaves more disorder than a real glass has, and the composition may really crystallise or unmix.", "cell": "Number 1 of 6. One cell's values scatter about the glass's.", "atoms_in_the_cell": {"Ga": 5, "Hf": 4, "In": 31, "O": 62}, "structure": {"method": "A learned potential's quench, last relaxed in r²SCAN+rVV10 by our DFT code.", "cubic_cell_side_angstrom": 10.926, "positions_angstrom": {"Ga": [[6.75, 7.5, 2.56], [3.38, 1.62, 8.21], [8.79, 2.98, 0.1], [8.73, 6.93, 5.18], [3.87, 7.89, 7.84]], "Hf": [[0.73, 6.46, 7.25], [5.68, 1.58, 6.09], [0.64, 4.95, 4.34], [1.72, 4.72, 1.22]], "In": [[3.57, 7.23, 3.2], [9.41, 5.96, 1.97], [10.63, 2.06, 2.9], [4.4, 8.02, 10.85], [8.21, 0.52, 4.88], [3.29, 2.42, 4.0], [3.71, 4.96, 6.12], [3.61, 4.84, 9.28], [6.23, 4.93, 1.04], [6.09, 8.8, 5.31], [7.73, 9.1, 10.58], [5.2, 10.5, 2.31], [8.77, 1.14, 8.33], [9.01, 9.62, 2.59], [6.89, 1.96, 2.47], [3.1, 10.4, 5.28], [6.55, 3.56, 8.62], [5.83, 0.62, 9.98], [9.03, 3.74, 6.25], [9.57, 5.89, 9.68], [1.27, 9.9, 8.57], [0.83, 3.06, 8.78], [1.38, 7.65, 10.64], [9.02, 9.06, 7.66], [1.66, 9.91, 2.03], [0.6, 8.42, 4.72], [3.08, 1.75, 0.68], [6.28, 4.6, 4.31], [6.83, 6.48, 7.96], [10.54, 0.33, 10.87], [0.36, 0.95, 6.1]], "O": [[8.39, 7.61, 9.22], [3.85, 0.81, 6.63], [5.76, 9.59, 0.3], [2.85, 3.44, 7.9], [2.79, 3.24, 2.14], [10.12, 10.45, 8.93], [4.69, 0.8, 4.21], [0.36, 5.11, 8.77], [10.08, 7.78, 6.27], [5.37, 6.8, 1.39], [8.8, 2.4, 1.81], [2.5, 8.98, 3.89], [0.35, 7.83, 8.71], [6.57, 10.7, 5.94], [5.34, 8.59, 3.31], [2.95, 8.73, 9.2], [7.54, 2.4, 7.03], [0.05, 4.24, 2.29], [10.61, 5.12, 6.21], [7.55, 2.17, 9.92], [9.94, 0.27, 3.82], [4.86, 3.32, 5.34], [10.9, 6.22, 0.45], [8.42, 4.82, 0.3], [2.1, 3.38, 10.53], [5.67, 3.66, 2.55], [7.87, 8.22, 4.06], [1.55, 6.65, 5.37], [7.37, 10.44, 8.94], [7.22, 10.79, 3.02], [2.85, 8.23, 1.31], [2.79, 6.03, 10.78], [8.83, 10.5, 0.71], [10.29, 2.4, 7.34], [1.23, 9.82, 6.36], [1.52, 1.05, 8.16], [10.22, 2.3, 10.1], [3.28, 0.18, 2.01], [8.19, 7.88, 1.38], [3.69, 0.8, 9.87], [7.79, 5.35, 5.59], [2.84, 6.28, 7.66], [2.04, 5.85, 2.82], [2.24, 3.97, 5.01], [5.27, 7.44, 9.0], [10.05, 6.42, 3.89], [5.36, 4.25, 10.26], [7.46, 7.9, 6.62], [10.4, 3.15, 4.63], [0.0, 8.83, 2.76], [7.23, 2.36, 4.53], [1.72, 1.06, 4.54], [8.2, 4.91, 8.35], [0.83, 1.05, 1.48], [9.35, 10.87, 6.53], [5.52, 1.34, 1.02], [4.25, 8.74, 6.29], [1.02, 9.71, 10.84], [7.4, 5.73, 2.77], [5.34, 1.9, 8.19], [5.31, 5.03, 7.61], [4.76, 6.13, 4.63]]}}, "density": {"method": "The volume that VASP's r²SCAN+rVV10 gave after the learned potential's quench.", "known_error": "It was 4% from the measured density (root mean square) in 45 oxide glasses and dense films.", "g_per_cm3": 7.15}, "thermal_conductivity": {"method": "Calculated by the harmonic theory of Allen and Feldman, in r²SCAN+rVV10 without spin, by our plane-wave PAW DFT code. That relaxed the cell's atoms again at its volume, to 0.003 eV/Å, and found its force constants by perturbation theory, at 500 eV and Γ. They were interpolated to 4×4×4 wavevectors, with the long-ranged forces of the Born charges. A mode's diffusivity sums its couplings to the others by the heat flux, and we gave that sum's delta function a Gaussian's standard deviation of 1 meV, which is four spacings of the lower half of the modes. The modes have Bose–Einstein statistics, and the structure is frozen at every temperature. Anharmonicity, the long free paths of sound waves, any electrons' heat and a film's interfaces are left out.", "known_error": "It usually reads low, and it failed its check on films. For about 55 bulk oxide glasses at room temperature, it gave a median 0.8 of the measured value, and 0.65 to 1.1 for eight in ten. About a quarter of those were measured as diffusivities, which we multiplied by our own heat capacities. For 19 oxide and nitride films the median was 0.8 too, but that range was 0.5 to 1.6, and it predicted the changes between one laboratory's films no better than assuming none. In–Zn and In–Ga–Zn oxides read 0.45 to 0.75, and no oxide of Hf or Zr could be checked. Other temperatures are nearly unchecked, and the cold values can be much lower still, as Si₃N₄'s was at 100 K.", "at_300_k_w_per_m_k": 0.819, "along_x_y_and_z_at_300_k_w_per_m_k": [0.792, 0.799, 0.866], "by_temperature_w_per_m_k": {"100 K": 0.438, "150 K": 0.587, "200 K": 0.694, "250 K": 0.768, "300 K": 0.819, "400 K": 0.881, "500 K": 0.914, "600 K": 0.934}}, "dielectric_response": {"method": "Perturbation theory in r²SCAN+rVV10 by our DFT code, on a shifted 2×2×2 mesh, with the ions' part from the harmonic modes at Γ. One soft mode can dominate that part in a cell.", "known_error": "These weren't themselves checked against measurements. In 356 oxide cells both constants were a median 2% above those of a method in VASP, whose static constant erred by about 25% against measured oxides. That one was 1.6 to 1.8 times too high for five of nine films with much La or Zr, and only 0.4 to 0.6 of the four highest measured constants, those of Nb₂O₅, SrTa₂O₆, LaLuO₃ and a bismuth borate.", "electronic_dielectric_constant": 4.41, "static_dielectric_constant": 17.1, "mean_born_charges_e": {"Ga": 2.95, "Hf": 4.76, "In": 3.32, "O": -2.2}}, "notes_on_the_results": {"remarks": ["2 of the 6 melts showed Bragg peaks at first, and ended amorphous only when cooled again, faster."]}, "run_times": ["r²SCAN+rVV10 relaxation, perturbation theory with a field and Allen–Feldman sums in our DFT code (102 atoms): 743 s on 16 vCPUs (AMD EPYC)."]}